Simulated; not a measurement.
{"material": "amorphous Sb₁₈Ge₁₅As₅Se₆₂", "family": "chalcogenide glasses", "design": {"Ge": 15, "As": 5, "Sb": 18, "Si": 0, "Ga": 0, "chalcogens": {"Se": 100}}, "nominal_atomic_percent": {"Sb": 18, "Ge": 15, "As": 5, "Se": 62.0}, "method": "A learned potential (a NEP fitted to r²SCAN-D3) cooled 16 melts of about 400 atoms from 1400 K at 0.5 K/ps in LAMMPS. The melts were cooled under 0.1 GPa, which was then released. The densities and neighbours are the potential's, at 300 K, over the 16 that stayed amorphous. The mean coordination counts an atom's neighbours, which lie within 1.18 times the sum of the covalent radii. The neighbours are counted in the same way. The rest are means over small cells, which the potential quenched faster. r²SCAN-D3 in the DFT code relaxed the atoms without spin, in a cell whose volume the potential had set, and HSE06 was run on the result. A gap lies between a cell's highest filled and lowest empty levels at Γ. The gap without tail states leaves about four orbitals per hundred atoms out of each band. The formation energy is from the elements' crystals, with no correction. The quench is many orders of magnitude faster than any real melt's, and the glass has no hydrogen or pores, so a deposited film may be denser or lighter. This composition may crystallise or unmix when it is really melted. In tests r²SCAN-D3 lowered the potential's resting cells by 20 to 75 meV/atom, so the potential's structures are approximate.", "check_against_measurements": {"summary": "This method's density was compared with 44 bulk chalcogenide glasses. It was 5% low on average and 12% low at worst, and a change between any two was off by 4.4% (root mean square). Between like glasses of one series it did no better than keeping the volume of an atom constant. The error follows the composition, for a reason that is unchecked. Ge–As–Se glasses with at most 25% Ge and at least 60% Se were 6 to 10% too light and GeS₂ 12%, while selenides with 33 to 40% Ge were within 2%, glasses with Ga within about 3%, and tellurides 0 to 5% too light. The number density is the same quantity over the known mean mass, so it has the same errors. No deposited film was compared, and nor was any gap, formation energy or coordination number.", "properties": {"density": {"bar": "met", "least_change_taken_as_resolved": "13%"}, "number density": {"bar": "met", "least_change_taken_as_resolved": "13%"}}}, "density_g_per_cm3": {"mean": 4.543, "standard_error": 0.012}, "atoms_per_nm3": {"mean": 31.993, "standard_error": 0.086}, "mean_coordination": {"mean": 2.59, "standard_error": 0.004}, "formation_energy_ev_per_atom": {"mean": -0.169, "standard_error": 0.006}, "r2scan_gap_ev": {"mean": 1.006, "standard_error": 0.108}, "r2scan_gap_without_tail_states_ev": {"mean": 1.667, "standard_error": 0.038}, "hse06_gap_ev": {"mean": 1.449, "standard_error": 0.118}, "hse06_gap_without_tail_states_ev": {"mean": 2.138, "standard_error": 0.041}, "each_glass_density_g_per_cm3": [4.555, 4.602, 4.508, 4.552, 4.566, 4.601, 4.635, 4.483, 4.528, 4.571, 4.526, 4.531, 4.581, 4.518, 4.461, 4.476], "neighbours": {"As": {"As": {"number": 0.163, "distance_angstrom": 2.549}, "Ge": {"number": 0.097, "distance_angstrom": 2.481}, "Sb": {"number": 0.122, "distance_angstrom": 2.789}, "Se": {"number": 2.634, "distance_angstrom": 2.44}}, "Ge": {"As": {"number": 0.032, "distance_angstrom": 2.481}, "Ge": {"number": 0.008, "distance_angstrom": 2.511}, "Sb": {"number": 0.005, "distance_angstrom": 2.729}, "Se": {"number": 3.935, "distance_angstrom": 2.394}}, "Sb": {"As": {"number": 0.034, "distance_angstrom": 2.789}, "Ge": {"number": 0.004, "distance_angstrom": 2.729}, "Sb": {"number": 0.014, "distance_angstrom": 2.994}, "Se": {"number": 3.066, "distance_angstrom": 2.655}}, "Se": {"As": {"number": 0.212, "distance_angstrom": 2.44}, "Ge": {"number": 0.952, "distance_angstrom": 2.394}, "Sb": {"number": 0.89, "distance_angstrom": 2.655}, "Se": {"number": 0.011, "distance_angstrom": 2.388}}}, "small_cells": {"asked": 6, "relaxed": 6, "with_hse06": 6, "whose_relaxation_ended_early": 0, "with_crystalline_order": 0}, "run_times": ["a learned potential's quench at 0.5 K/ps in LAMMPS, 4 melts to a run, 4 runs (400 atoms): 6,597 to 7,036 s each on 4 vCPUs (AMD EPYC).", "a learned potential's quench of 6 small cells in LAMMPS (79 atoms): 302 s on 4 vCPUs (AMD EPYC).", "r²SCAN-D3 relaxation, 6 runs (77 to 79 atoms): 158 to 520 s each on 16 vCPUs (AMD EPYC, Intel Xeon).", "r²SCAN-D3 single point, 6 runs (77 to 79 atoms): 11 to 20 s each on 16 vCPUs (AMD EPYC).", "HSE06 single point, 6 runs (77 to 79 atoms): 30 to 49 s each on 16 vCPUs (AMD EPYC)."]}